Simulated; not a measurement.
{"formula": "LaYS2F2", "space_group": "P4mm", "property": "electronic permittivity and Born charges", "method": {"name": "HSE06 perturbation theory, with the ions held, on the structure from r²SCAN", "program": "dft", "known_error": "In our tests of HSE06 on 19 crystals without moments, the electronic permittivity was typically 2% from the measured one, and at worst 35% too low."}, "notes": ["The indices and the reflectance, at normal incidence, hold well below the gap and above the vibrations, and the polarisability is by Clausius and Mossotti's relation. A single permittivity is a mean over directions, and the single index and the reflectance follow from the mean electronic permittivity. The principal indices are listed lowest first, and the birefringence is their spread.", "Tensors have x along a and y in the plane of a and b, and a Born tensor is that of the atom at its site's listed position, with a row for each direction of the field. An element's sites are numbered in the structure's order.", "The structure's stability wasn't tested in HSE06.", "The remaining notes are on the crystal's structure and ground state.", "The gap in r²SCAN is typically 20 to 30% too narrow, by our tests."], "values": {"electronic_permittivity": 5.03, "refractive_index": 2.24, "principal_refractive_indices": [2.071, 2.324, 2.324], "birefringence": 0.253, "reflectance_below_the_gap": 0.147, "electronic_polarisability_Å3_per_formula_unit": 14.5, "electronic_permittivity_tensor": [[5.4, 0, 0], [0, 5.4, 0], [0, 0, 4.29]], "born_charges_e": [{"site": "La", "mean": 4.07, "tensor": [[4.13, 0, 0], [0, 4.13, 0], [0, 0, 3.95]]}, {"site": "Y", "mean": 3.98, "tensor": [[4.07, 0, 0], [0, 4.07, 0], [0, 0, 3.8]]}, {"site": "S1", "mean": -2.32, "tensor": [[-2.72, 0, 0], [0, -2.72, 0], [0, 0, -1.54]]}, {"site": "S2", "mean": -2.34, "tensor": [[-2.72, 0, 0], [0, -2.72, 0], [0, 0, -1.56]]}, {"site": "F", "mean": -1.69, "tensor": [[-1.5, 0, 0], [0, -1.26, 0], [0, 0, -2.32]]}]}, "structure": {"cell": {"a": 3.919, "c": 6.918}, "sites": [["La", "1a", 0, 0, 0], ["Y", "1b", 0.5, 0.5, 0.4581], ["S", "1a", 0, 0, 0.5713], ["S", "1b", 0.5, 0.5, 0.8659], ["F", "2c", 0.5, 0, 0.2359]], "relaxed_in": "r²SCAN", "starting_structure": "a calculated one from the Open Quantum Materials Database"}, "ground_state": {"method": "r²SCAN", "program": "dft", "energy_above_hull_meV_per_atom": 32, "magnetic_order": "none"}, "run_times": {"this_property": ["HSE06 single point (6 atoms, 75 k-points): 10 s on 16 vCPUs (Intel Xeon).", "HSE06 DFPT permittivity and Born charges with their ground state (6 atoms, 75 k-points, 144-point k-mesh for the field's response in a reduced basis, 600-point k-mesh for the sum of the electric susceptibility, 18-point k-mesh for the exact exchange in that response): 6.0 min on 16 vCPUs (Intel Xeon).", "Together these used 99 vCPU-minutes."]}}